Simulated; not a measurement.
{"formula": "Ba2NbO(PO4)2F", "space_group": "P2_1", "property": "spin–orbit splittings at the band edges", "method": {"name": "r²SCAN with spin–orbit coupling", "program": "dft", "known_error": "In our tests on 11 semiconductors with no atom heavier than tellurium, r²SCAN's split-off energies were typically 5% under the measured ones (in Carrier and Wei, arXiv:cond-mat/0403409), while its gaps are usually too narrow, and its spin splittings have had only one test against measurement (Sakano et al., arXiv:1205.3005)."}, "notes": ["The bands, and so the gap, were made self-consistent with spin–orbit coupling, with no atom moved.", "The remaining notes are on the crystal's structure and ground state.", "In a wide-gap oxide of Ti, V, Nb, Ta, Mo or W, the gap in r²SCAN is typically 0 to 15% below the measured edge of absorption, by our tests."], "structure": {"cell": {"a": 7.099, "b": 7.197, "c": 9.028, "beta": 90.75}, "sites": [["Ba", "2a", 0.1694, 0, 0.0663], ["Ba", "2a", 0.1725, 0.2166, 0.5733], ["Nb", "2a", 0.4757, 0.3561, 0.2517], ["P", "2a", 0.3025, 0.7186, 0.4269], ["P", "2a", 0.3052, 0.5054, 0.9273], ["O", "2a", 0.1778, 0.5785, 0.5026], ["O", "2a", 0.1783, 0.642, 0.0049], ["O", "2a", 0.1885, 0.8758, 0.359], ["O", "2a", 0.1927, 0.3457, 0.8616], ["O", "2a", 0.2401, 0.2838, 0.2681], ["O", "2a", 0.4302, 0.6032, 0.8093], ["O", "2a", 0.4334, 0.6238, 0.3103], ["O", "2a", 0.4526, 0.8018, 0.5382], ["O", "2a", 0.4598, 0.4262, 0.0373], ["F", "2a", 0.2422, 0.9468, 0.7714]], "relaxed_in": "r²SCAN", "starting_structure": "a calculated one from the Materials Project"}, "values": {"r²SCAN_gap_without_the_coupling_eV": 3.66, "r²SCAN_gap_with_the_coupling_eV": 3.66, "valence_top_at": "Γ", "conduction_bottom_at": "Γ", "valence_spin_splitting_meV": 0, "valence_spin_splitting_coefficient_α_eV_Å": "under 0.05", "conduction_spin_splitting_meV": 0, "conduction_spin_splitting_coefficient_α_eV_Å": "under 0.05"}, "ground_state": {"method": "r²SCAN", "program": "dft", "energy_above_hull_meV_per_atom": 0, "magnetic_order": "none"}, "notes_on_the_results": {"notes": ["Without the coupling, neither edge is a threefold level that lies clear of the other bands, so no split-off energy is given.", "Spins at the valence edge: the band's two branches lie within 1 meV of each other. Near Γ they have no splitting that is linear in k, or one with a coefficient under 0.05 eV Å. The fit gives about 0.006, which is too small to be resolved here.", "Spins at the conduction edge: the band's two branches lie within 1 meV of each other. Near Γ they have no splitting that is linear in k, or one with a coefficient under 0.05 eV Å. The fit gives about 0.018, which is too small to be resolved here."]}, "run_times": {"this_property": ["r²SCAN+SOC single point with band energies (30 atoms, 24 k-points, with a search for the band edges over many further k-points): 1.9 min on 16 vCPUs (AMD EPYC)."]}}